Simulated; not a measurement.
{"formula": "SrMgSn", "space_group": "Pnma", "property": "Seebeck coefficient against doping and temperature", "of": {"carriers": "holes"}, "method": {"name": "Boltzmann equation at a constant relaxation time, on HSE06's bands with spin–orbit coupling, as our own script fitted them to its levels and r²SCAN's", "program": "The DFT code and BoltzTraP2 26.3.1", "known_error": "In our tests on five undoped semimetals at 300 K, it had the wrong sign in two, and missed the measured coefficients by 8 to 79 μV/K, while it gave another, Fe₂VAl, a false gap of about 1 eV. In later tests with the DFT code on ScAs and WSi₂, whose bands overlap by over 1 eV, it had the right signs, and missed their small coefficients by up to 7 μV/K. In our tests on 16 doped crystals with gaps under 1 eV in r²SCAN, it missed 66 measured coefficients by 20 μV/K in the median, and nine in ten by under 70. Our checks add no k-points between the lines that a note describes, so a value can occasionally be off by several times what they show, above all where many bands cross near an edge, as in a supercell."}, "notes": ["Each mass is that of one parabolic band with as many holes and the same conductivity or Seebeck coefficient. Those are of the holes alone, and count the undoped crystal's own among them.", "The values without an axis are for grains of all orientations side by side.", "While one sign of carrier conducts, the coefficient depends on how the relaxation time changes with energy, and not on its length. The second set of values has scattering in proportion to the density of states, which in doped crystals missed measurements by more, nearly always falling short, and sometimes had the wrong sign. Among undoped semimetals it had the measured sign in CoSi, NbP, NbAs, TaAs and ScAs, but on r²SCAN's bands not in Fe₂VAl.", "Doping only moves the Fermi level in the static crystal's bands, which is crude at 10²¹ per cm³. Phonon drag and polarons are left out, and whether the crystal can be so doped or so heated isn't calculated."], "caution": "Some of these results are doubtful; see the notes after them.", "structure": {"cell": {"a": 8.209, "b": 4.888, "c": 8.856}, "sites": [["Sr", "4c", 0.0109, 0.25, 0.1895], ["Mg", "4c", 0.1474, 0.25, 0.5678], ["Sn", "4c", 0.2788, 0.25, 0.8931]], "relaxed_in": "r²SCAN", "starting_structure": "a measured one from the Crystallography Open Database"}, "values": {"net_doping_per_cm3": [1e+18, 1e+19, 1e+20, 1e+21], "seebeck_coefficient_microvolt_per_K": {"300 K": [-15, 28, 54, 21], "600 K": [-41, -21, 80, 43], "900 K": [-48, -38, 50, 63]}, "seebeck_coefficient_with_scattering_by_density_of_states_microvolt_per_K": {"300 K": [41, 35, -2, -2], "600 K": [23, 22, 15, -1], "900 K": [20, 21, 25, 2]}, "seebeck_coefficient_by_axis_microvolt_per_K": {"a": {"300 K": [26, 56, 56, 19], "600 K": [46, 58, 92, 37], "900 K": [44, 51, 93, 52]}, "b": {"300 K": [-38, 2, 31, 23], "600 K": [-91, -76, 41, 47], "900 K": [-109, -101, -10, 71]}, "c": {"300 K": [-10, 59, 82, 22], "600 K": [-27, 1, 117, 44], "900 K": [-25, -13, 84, 63]}}, "conductivity_over_relaxation_time_1e18_per_ohm_m_s": {"300 K": [2.9, 3.1, 7.8, 44], "600 K": [5.8, 5.7, 8.3, 44], "900 K": [9.6, 9.5, 10, 43]}, "conductivity_over_relaxation_time_by_axis_1e18_per_ohm_m_s": {"a": {"300 K": [2.6, 2.9, 9.0, 42], "600 K": [4.7, 4.9, 8.8, 41], "900 K": [7.4, 7.5, 9.9, 40]}, "b": {"300 K": [4.9, 4.9, 8.2, 45], "600 K": [8.9, 8.6, 9.1, 45], "900 K": [14, 14, 12, 44]}, "c": {"300 K": [1.2, 1.3, 6.4, 47], "600 K": [3.7, 3.7, 6.9, 46], "900 K": [7.4, 7.4, 9.0, 45]}}, "undoped_seebeck_coefficient_microvolt_per_K": {"300 K": -21, "600 K": -43, "900 K": -49}, "undoped_seebeck_coefficient_with_scattering_by_density_of_states_microvolt_per_K": {"300 K": 41, "600 K": 24, "900 K": 20}, "undoped_seebeck_coefficient_by_axis_microvolt_per_K": {"a": {"300 K": 22, "600 K": 44, "900 K": 44}, "b": {"300 K": -43, "600 K": -93, "900 K": -110}, "c": {"300 K": -19, "600 K": -31, "900 K": -27}}, "undoped_conductivity_over_relaxation_time_1e18_per_ohm_m_s": {"300 K": 2.9, "600 K": 5.8, "900 K": 9.6}, "undoped_conductivity_over_relaxation_time_by_axis_1e18_per_ohm_m_s": {"a": {"300 K": 2.6, "600 K": 4.7, "900 K": 7.4}, "b": {"300 K": 5.0, "600 K": 9.0, "900 K": 14}, "c": {"300 K": 1.2, "600 K": 3.7, "900 K": 7.4}}, "undoped_carriers_of_each_sign_per_cm3": {"300 K": 9.6e+18, "600 K": 3e+19, "900 K": 6.4e+19}, "fermi_level_below_the_valence_band_top_eV": {"300 K": [0.05, 0.07, 0.19, 0.56], "600 K": [0.07, 0.08, 0.17, 0.55], "900 K": [0.09, 0.09, 0.16, 0.54]}, "conductivity_mass_in_electron_masses": {"300 K": [0.16, 0.18, 0.36, 0.63], "600 K": [0.27, 0.28, 0.38, 0.64], "900 K": [0.37, 0.38, 0.42, 0.66]}, "seebeck_mass_in_electron_masses": {"300 K": [0.25, 0.26, 0.4, 0.71], "600 K": [0.34, 0.34, 0.44, 0.72], "900 K": [0.44, 0.44, 0.48, 0.72]}, "highest_power_factor_over_relaxation_time_1e10_W_per_m_K2_s": {"300 K": 2.9, "600 K": 8.9, "900 K": 17}, "doping_at_that_power_factor_per_cm3": {"300 K": 2e+20, "600 K": 3e+20, "900 K": 8e+20}, "seebeck_coefficient_at_that_power_factor_microvolt_per_K": {"300 K": 49, "600 K": 74, "900 K": 68}, "overlap_of_these_bands_eV": 0.07}, "ground_state": {"method": "r²SCAN", "program": "dft", "energy_above_hull_meV_per_atom": 0, "magnetic_order": "none"}, "notes_on_the_results": {"notes": ["The bands are r²SCAN's, corrected by a fit to HSE06's own levels at 38 k-points. Near the edges the fit misses a point that is left out of it by about 4 meV, on average.", "The bands have an overlap of 0.07 eV, against an overlap of 0.05 eV in r²SCAN with spin–orbit coupling. A narrow gap or an overlap can change much with the method, and these results with it. HSE06 was made self-consistent on a thin k-mesh, which can widen a narrow gap by about 0.05 eV.", "Within 0.3 eV of their top, the valence bands have maxima at a point near k = (0, 0.07, 0) (2 valleys) and at Γ (one valley, 0.12 eV lower). Here k is in the reciprocal axes of the conventional cell. Valleys with a barrier of under 15 meV between them count as one. Where two bands cross, the interpolation can make the crossing look like a valley.", "The sums count the calculated bands' states within 1.2 eV of the band edges, with BoltzTraP2's limit on the Fermi function's argument (fd._FD_XMAX) set to 60. For the second set, our script finds the mean squared velocity at each energy in bins of 0.005 meV, on up to eight randomly shifted k-meshes.", "BoltzTraP2 interpolated the bands from 1,355 k-points that symmetry leaves distinct, and misses further points near the edges by about 1 meV. The crystal's lattice planes lie up to 8.9 Å apart, so each k-point near a band edge was put on a line of 12 across the zone, at right angles to those planes. As a check, the sums were repeated with lines of half as many, and with a Fourier series that is smoother from one line to the next, and on a coarser mesh of the interpolated bands, each time with other random shifts. That changes the given tables of Seebeck coefficients and conductivities by 5% or less, with a coefficient's size taken as at least 86 μV/K and at most 500.", "If the real crystal has a gap, even HSE06 may leave it too narrow or closed, since the structure was relaxed without one, which can move the bonds that set it.", "The undoped crystal's own electrons and holes change the coefficient by 10 μV/K or more up to 10¹⁹ per cm³ at 300 K, up to 10²⁰ at 600 K and up to 10²⁰ at 900 K, and the second set's often at heavier doping and lower temperature too. Those values, of which some even have their sign reversed, hang on the overlap, and on giving electrons and holes the same relaxation time.", "The undoped values hang on the overlap, and the coefficient above all on the assumption that electrons and holes have the same relaxation time. At 300, 600 and 900 K the two sets disagree even in its sign, so the bands alone don't settle it.", "The highest power factor is sought among the dopings of 10¹⁷ to 10²¹ per cm³ that give the coefficient the carriers' own sign, and leave the Fermi level within 0.5 eV of the overlap. At 300, 600 and 900 K its coefficient is under 100 μV/K in size, so the carriers' own conduction of heat would leave a poor thermoelectric.", "The remaining notes are on the crystal's structure and ground state.", "The ground state's bands, in r²SCAN, touch or overlap only slightly, and that functional can close a real gap."]}, "run_times": {"this_property": ["r²SCAN+SOC single point with band energies, 19 runs (12 atoms, 54 k-points): from 14 s (bands at 11 k-points) to 2.9 min (bands at 95 k-points) on 16 vCPUs, summing to 22 min.", "Gaussian-process model of a hybrid's correction to the bands, 3 runs: 2 to 3 s each on 4 vCPUs (AMD EPYC), summing to 7 s.", "HSE06+SOC single point with band energies, 2 runs (12 atoms, 12 k-points, light settings): 3.3 min (bands at 12 k-points) and 5.2 min (bands at 18 k-points) on 16 vCPUs (AMD EPYC).", "BoltzTraP2, band interpolation and Boltzmann transport, 4 runs (12 atoms, 10 bands): from 12 s to 34 s (both of those: 1,355 irreducible k-points) on 4 vCPUs, summing to 96 s.", "BoltzTraP2, band interpolation and search for valleys (12 atoms, 10 bands, 596 irreducible k-points): 12 s on 4 vCPUs (AMD EPYC).", "Together these used 8.2 vCPU-hours."]}}